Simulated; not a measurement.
{"film": "amorphous In–Ga oxide (In:Ga = 2:1)", "defect": "a proton", "series": "Protons in whole cells of amorphous In–Ga–Zn oxides, from film to film", "method": "Plane-wave PAW DFT in our DFT code, at the one k-point (¼, ¼, ¼) and at the film's own fixed lattice. r²SCAN found the structures, with the middle of a smooth cutoff at 330 eV in the searches and then at 540 eV. HSE06, DD-PBE0 and HISS are single points at those structures, at 510 eV. DD-PBE0 has 1/ε∞ = 0.259 of exact exchange, by the film's calculated ε∞, and HISS is a double range-separated hybrid. An even number of electrons was relaxed without spin, and then tested for a lower magnetic state in r²SCAN, but not in the hybrids. \"HSE06, relaxed\" has each structure converged again in HSE06. The search alone was at the k-point (½, ½, ½). A site is named by the metals about its O in the perfect film. The proton was relaxed from three starts on every O, and from more on the lower ones, with no anneal of the film. The hydride was relaxed in holes throughout the cell, and again about the lowest. A minimum or a hop wasn't kept if its atoms that move over 0.5 Å are 20 or more, and form a chain across the cell, and so join their own images. A glass can relax for good when it's disturbed. So at low or limiting minima the defect was undone and the film relaxed, and any gain of over 0.05 eV was added back there, and at each minimum that is nearer to that film than to the first. That test can miss a gain, so a low site may still owe some of its depth to one. It can also find a gain that a form hadn't taken, which puts that form too high. At −1, H was also searched throughout the cell as a hydroxyl beside two electrons that metals trap, mostly by drawing two metals together as the O between them made way. That search was at (¼, ¼, ¼), and passed over any form whose undoing left the glass itself lower. Each such form has its own correction for images. It had no hops, so how fast it arises is unknown. The table's energies are r²SCAN single points at 540 eV on the search's structures. An O's lowest minimum may also be one that the search for hops came upon, and the low sites were searched hardest. The cell's lowest were relaxed again at 540 eV. A linear fit of ours, of the hybrids' energies to interatomic distances, then picked any further minima of charge +1 that a hybrid might put under the lowest, and up to three of those were converged too. One was passed over if it lay in another relaxed film, or if its own or a neighbour's undoing showed a gain in r²SCAN, or by that fit one of over half its depth in a hybrid. No value is the fit's. A formation energy has the Fermi level at the same method's conduction edge, with the atoms at rest, counts O from ½O₂ and H from ½H₂, and has Kumagai and Oba's correction for a charge's images, as the mean over the cell's converged structures at that charge. The level is the Fermi level at which the lowest forms that were found at the two charges tie, wherever they lie in the cell. It's counted from that edge, so one in the gap is negative. Lengths, charges and harmonic wavenumbers are r²SCAN's. In, Ga and Zn count as bonded to O within 2.65, 2.35 and 2.5 Å, and to H within 2.45, 2.2 and 2.25. A bond to O is broken or made if it passes that by 0.15 Å on both sides.", "film's_making": "The film is modelled by 8 cubic, periodic and stoichiometric cells of 180 atoms, with no surface and no hydrogen of their own. A learned potential cooled each from a melt, at 10 K/ps from 1,900 to 700 K, at no pressure. r²SCAN relaxed the cells to zero pressure, though a cube keeps a shear stress of about 1 GPa, and aged them: it put a vacancy (neutral, and +2) or a proton at each O, or a hydride beside each metal atom, relaxed, undid that and relaxed again, and kept any form that was over 0.04 eV lower with no O–O or metal–metal bond. A wider search can still find lower ones. A sputtered or ALD film isn't made so, and its structure may differ.", "known_errors": "In six cells of different compositions, r²SCAN's search for the proton went on with more starts at every O and about 70% more hops, which lowered the lowest site in one, by 0.06 eV. An anneal by a learned potential, of 32 ps at up to 900 K, then led to a deeper site in two, by 0.12 and 0.18 eV (9 and 15% of the long-range barrier), or in all six, by up to 0.5, if changes that span the cell count. None of those cells was of lowered density. Some of a site's depth in a hybrid may be a gain of the film's that r²SCAN lacks. The remaining tests were of defects at single sites in such films. Forms in five compositions were relaxed again in cells eight times as large, in r²SCAN at the lower cutoff and with no new search. Some bare vacancies then gave their electrons to the band, and fell by 0.4 to 1.5 eV (30% of r²SCAN's gap or more), so the small cell can hold forms that a film wouldn't. They were all three neutral ones whose filled level lay within 0.3 eV of the conduction edge, three of 13 from there to 0.7, and seven of nine at +1 within 0.6, but none of 13 deeper forms. With electrons kept at the defect, 39 levels moved by 0.05 eV (root mean square; 4% of that gap), and 81 formation energies by 0.06, but 20 others, in which more than five atoms move over 0.5 Å, by 0.18 (15%). At the same structures, 16 r²SCAN levels differed in VASP by 0.04 eV, and 40 formation energies by 0.07 (root mean squares; 3 and 5% of the gap). From each method's conduction edge, 29 levels lay on average 0.57 eV higher in r²SCAN than in the RPA with G₀W₀'s edge, and 0.40 higher in HSE06 (19 and 14% of G₀W₀'s gap). DD-PBE0's and HISS's differed from the RPA's by 2 and 5% of it (root mean squares), though their gaps are 17% wider. Those tests were made before the hydroxyl was searched at −1. With about twice the starts its energy stayed within 0.05 eV at 17 of 24 sites, fell at six, by up to 0.3 eV (about 25% of r²SCAN's gap), and rose at one, by 0.4. A site then also starts from the whole cell's other minima, which lowered about one in eight, by a median of 0.3 eV and up to 1.2. Others may be missed by as much. In cells eight times as large, 20 forms with two electrons trapped beside one H were relaxed again too. Five of the nine whose filled level lay over r²SCAN's conduction edge or within 0.3 eV of it gave them to the band, but none of 11 deeper ones. With their electrons kept, their levels moved by 0.05 eV (root mean square; 3% of r²SCAN's gap). With the hydroxyl, 13 r²SCAN levels differed in VASP by 0.02 eV (2% of the gap), and 11 lay on average 0.57 eV over the RPA's, HSE06's 0.36 over, DD-PBE0's 0.04 under and HISS's 0.06 over (19, 12, 1 and 2% of G₀W₀'s gap). The correction for images puts its whole charge at the H, which by a model of two point charges lowers its level by about 0.02 eV.", "lab_check": "We found no measured thermodynamic level or formation energy of this defect in an amorphous film, so those and their trends with composition are unchecked. r²SCAN and HSE06 make H a shallow donor in crystalline ZnO, In₂O₃ and β-Ga₂O₃, as H or muonium is observed to be, while DD-PBE0 and HISS put its (+1/−1) level 0.3 eV under β-Ga₂O₃'s conduction edge. In dense amorphous InGaZnO₄ each method makes the lowest H⁺ stabler than the lowest H⁻ up to the conduction edge, in all eight cells, and in HSE06 no neutral atom was stable at any of 58 sites, as measured carriers and muons imply. A hydroxyl beside two trapped electrons, which was searched after that check, is stabler than the cell's lowest H⁺ at the edge in one of them in DD-PBE0 and HISS, and in none in r²SCAN or HSE06. With no bar set, H⁻'s filled level there (at the 50 or so sites where it stood out from the valence band) was on average 27% shallower in HSE06 than a measured state that grows with H but may be OH's, and 3 to 6% deeper in HISS and DD-PBE0. Five of hydrogen's harmonic wavenumbers in crystalline ZnO and In₂O₃ were 5.3% from measured ones in r²SCAN (root mean square, with the stretches' anharmonicity taken out), which just misses our bar of 5%. HSE06's gap of amorphous InGaZnO₄ is 21% under measured ones, and DD-PBE0's and HISS's are 8 to 9% over.", "cell": {"name": "cell 4", "atoms": "In48 Ga24 O108", "side_Å": 13.19, "film's_density_g/cm³": 6.44, "defects_per_cm³": "4e+20"}, "table_in_r²SCAN": {"columns": "the O and its metals; and at its lowest minimum, H's distances to that O and to the next in Å, the furthest move of an atom of the film in Å, and the energy. Energies are in eV, over the table's lowest.", "rows": ["72 In3Ga 0.983 1.83 0.3 1.54", "73 In3Ga 0.975 2.23 0.5 1.24", "74 In3Ga 0.992 1.88 0.6 0.68", "75 In3Ga 0.983 1.85 0.3 1.37", "76 In3Ga 0.998 1.71 0.4 1.17", "77 In4 1.053 1.50 1.0 1.18", "78 In2Ga 0.972 2.41 0.5 0.93", "79 In2Ga 0.983 1.88 1.3 0.13", "80 In2Ga 0.971 2.66 0.2 0.90", "81 In4 1.011 1.64 0.5 1.39", "82 In2Ga 0.971 2.41 0.3 0.33", "83 In3Ga 0.995 1.75 1.0 2.01", "84 In3Ga 0.983 1.82 0.8 0.87", "85 In2Ga2 1.032 1.55 0.6 1.26", "86 In2Ga2 0.995 1.81 0.4 1.15", "87 In2Ga 0.990 1.87 0.5 0.58", "88 In3Ga 0.990 1.79 0.6 1.68", "89 In3Ga 1.034 1.51 0.5 1.07", "90 In2Ga 0.972 1.87 0.2 0.73", "91 In2Ga2 0.976 2.25 0.8 1.12", "92 In3Ga 0.975 2.17 1.4 0.55", "93 In3Ga 1.012 1.64 0.6 0.60", "95 In2Ga2 0.972 1.89 0.8 1.51", "96 In2Ga2 1.032 1.49 0.3 1.55", "97 In2Ga 1.006 1.73 0.3 0.63", "98 In3Ga 1.002 1.49 1.0 0.50", "99 In2Ga 1.003 1.79 0.5 0.39", "100 In3Ga 1.009 1.59 1.8 0.67", "101 InGa2 1.002 1.58 0.6 0.56", "102 In3Ga 0.966 2.38 0.5 1.68", "103 In2Ga 0.973 2.23 0.6 0.81", "104 In2Ga 1.001 1.79 0.4 1.19", "105 In3Ga 0.990 1.78 0.6 1.25", "106 In3 0.976 2.15 0.5 0.91", "107 In3 0.978 2.19 0.2 0.30", "108 In3Ga 0.993 1.80 1.3 1.15", "109 In2Ga 0.969 2.54 0.5 1.62", "110 InGa2 0.971 2.19 0.6 0.91", "111 In4 0.981 2.11 0.5 0.73", "112 In3Ga 1.005 1.69 0.6 0.98", "113 In3 0.990 1.74 0.3 0.45", "114 In3 0.989 1.93 0.8 0.26", "115 In3Ga 0.981 1.92 0.4 1.60", "116 In2Ga 0.987 1.92 0.3 0.24", "117 In3 0.986 1.98 0.3 0.27", "118 In3Ga 0.973 2.30 0.6 1.57", "119 In4 0.998 1.71 0.5 1.16", "120 In2Ga 0.989 1.86 0.4 1.05", "121 In4 0.979 2.42 0.9 0.62", "122 In3 0.988 1.77 0.5 0.54", "123 In3 0.993 1.94 0.3 0.25", "124 In2Ga2 0.973 2.25 0.4 0.89", "125 In2Ga2 1.041 1.49 1.5 0.95", "126 InGa3 0.967 1.97 0.4 1.26", "127 In3Ga 1.027 1.51 0.6 0.35", "128 In3Ga 0.996 1.65 0.5 1.11", "129 In3Ga 0.977 2.29 0.7 0.85", "130 In2Ga 1.028 1.50 0.6 0.35", "131 In3Ga 1.010 1.59 0.9 0.60", "132 In4 0.983 1.95 0.7 0.84", "133 In3Ga 1.017 1.60 0.4 0.92", "134 In3 0.992 1.77 0.6 0.45", "135 In4 1.026 1.59 0.6 2.03", "136 In3Ga 1.026 1.53 0.9 0.67", "137 In3 0.982 2.07 0.3 0.00", "138 In3Ga 1.035 1.56 0.7 1.44", "139 In2Ga2 0.979 2.10 0.6 0.83", "140 InGa3 0.970 2.25 0.7 0.97", "141 In2Ga2 0.970 2.16 0.4 1.04", "142 In4 0.980 2.07 0.7 1.55", "143 In3Ga 1.034 1.47 0.9 0.61", "144 In3 0.975 2.25 0.4 0.67", "145 In2Ga2 1.023 1.52 0.6 0.59", "146 InGa2 1.024 1.49 0.6 0.11", "147 In2Ga2 0.987 1.68 0.7 0.95", "148 In2Ga 1.010 1.67 1.4 0.80", "149 In3Ga 0.983 1.86 0.3 0.86", "150 In2Ga 0.982 1.96 1.3 0.22", "151 In2Ga 0.975 2.30 0.2 0.77", "152 Ga4 0.972 2.06 0.8 0.98", "153 InGa2 0.980 2.03 0.7 0.67", "154 In3Ga 0.976 2.36 0.8 1.59", "155 In2Ga2 0.994 1.86 0.4 0.99", "156 In4 1.006 1.60 0.4 1.11", "157 In3 0.999 1.75 0.3 0.61", "158 InGa2 0.974 2.40 1.0 0.84", "159 In3Ga 1.006 1.69 0.9 1.49", "160 In2Ga 0.984 2.09 0.6 0.84", "161 In3Ga 0.990 1.80 0.6 1.17", "162 InGa2 1.019 1.65 0.3 0.85", "163 In2Ga2 1.001 1.58 0.7 1.01", "164 In4 0.980 2.24 0.8 0.91", "165 In4 0.999 1.66 1.4 0.49", "166 In4 0.973 2.22 0.5 0.95", "167 In2Ga2 0.980 2.03 0.5 1.24", "168 InGa2 1.011 1.72 0.4 0.47", "169 In3Ga 1.047 1.44 0.7 0.64", "171 In2Ga 1.041 1.45 0.3 0.22", "172 In2Ga 0.972 2.26 0.5 1.01", "173 In3 0.977 2.12 1.1 0.46", "174 In3 0.968 1.75 0.2 0.94", "175 In3Ga 1.001 1.65 1.0 0.34", "176 InGa2 0.998 1.76 0.5 0.36", "177 In2Ga2 0.979 1.99 0.6 1.36", "178 InGa2 1.003 1.76 0.4 0.42", "179 In3Ga 0.983 1.96 0.6 1.15"], "mean_eV": 0.88, "standard_deviation_eV": 0.43, "mean_by_metals_eV": {"In3": "0.47 at 13 sites", "InGa2": "0.58 at 9 sites", "In2Ga": "0.69 at 20 sites", "In3Ga": "1.06 at 34 sites", "In4": "1.08 at 12 sites", "In2Ga2": "1.09 at 15 sites"}}, "O_on_which_no_minimum_was_kept": {"In3Ga": 1, "In2Ga": 1}, "cell's_gap_eV": {"r²SCAN": 1.5, "HSE06": 2.51, "DD-PBE0": 3.29, "HISS": 3.47, "HSE06, relaxed": 2.59}, "lowest_at_charge_+1": [{"site": "O 137 (In3)", "its_metals_in_the_perfect_film_(and_how_many_O_each_has)": "In at 2.08 Å (5 O), In at 2.15 Å (5 O), In at 2.24 Å (6 O)", "hydrogen_is": "a hydroxyl", "hydrogen": [{"nearest_O_Å": 0.982, "next_O_Å": 2.07, "between_those_O_Å": 3.01, "nearest_O's_metals": "In at 2.19 Å (5 O), In at 2.26 Å (5 O)", "Bader_charge_e": 0.61}], "H's_wavenumbers_cm⁻¹": [3454, 946, 814], "film's_change": {"furthest_move": "O by 0.28 Å"}, "atoms_within_3.5_Å_xyz": "H 0.00 0.00 0.00; O -0.89 -0.31 -0.28; O 1.49 1.27 0.68; O 0.91 -0.91 2.43; In -1.64 -2.13 0.67; In -1.20 -0.79 -2.47; O 2.18 -1.70 -0.96; In 1.88 -2.05 1.04; In -2.52 0.61 1.69; O 0.26 -3.14 0.19; In 0.28 2.87 1.34; O -1.06 1.78 2.59; O 2.06 0.82 -2.49; In 2.61 2.10 -0.85; In 2.40 0.54 2.49", "formation_energy_eV": {"r²SCAN": -1.35, "HSE06": -1.18, "DD-PBE0": -0.84, "HISS": -0.79, "HSE06, relaxed": -1.11}}, {"site": "O 146 (InGa2)", "its_metals_in_the_perfect_film_(and_how_many_O_each_has)": "Ga at 1.86 Å (5 O), Ga at 1.87 Å (6 O), In at 2.15 Å (6 O)", "hydrogen_is": "a hydroxyl", "hydrogen": [{"nearest_O_Å": 1.023, "next_O_Å": 1.49, "between_those_O_Å": 2.5, "nearest_O's_metals": "Ga at 1.99 Å (5 O), Ga at 2.01 Å (6 O), In at 2.31 Å (6 O)", "Bader_charge_e": 0.63}], "H's_wavenumbers_cm⁻¹": [2589, 1338, 1112], "film's_change": {"furthest_move": "Ga by 0.62 Å", "move_over_0.5_Å": "1 Ga", "bonds_broken": "1 In–O and 1 Ga–O", "bonds_made": "1 In–O and 1 Ga–O"}, "atoms_within_3.5_Å_xyz": "H 0.00 0.00 0.00; O 0.15 -0.60 -0.81; O -0.56 0.80 1.12; Ga 0.52 0.81 -2.20; Ga 1.22 -2.08 -0.03; Ga -1.71 -0.69 1.58; O -0.44 -2.22 1.09; O 2.53 -0.81 0.47; O 1.97 1.54 -1.08; In -1.92 -1.43 -1.41; O -0.56 2.38 -1.61; O -2.90 -0.42 0.13; In -0.62 2.83 0.50; In 0.75 0.88 2.76; O -0.96 -0.31 -3.02; Ga 3.35 0.43 -0.62; O -0.97 -0.57 3.27", "formation_energy_eV": {"r²SCAN": -1.24, "HSE06": -1.11, "DD-PBE0": -0.78, "HISS": -0.77, "HSE06, relaxed": -1.05}}, {"site": "O 79 (In2Ga)", "its_metals_in_the_perfect_film_(and_how_many_O_each_has)": "Ga at 1.85 Å (5 O), In at 2.11 Å (5 O), In at 2.12 Å (7 O)", "hydrogen_is": "a hydroxyl", "hydrogen": [{"nearest_O_Å": 0.983, "next_O_Å": 1.88, "between_those_O_Å": 2.77, "nearest_O's_metals": "Ga at 1.91 Å (5 O), In at 2.22 Å (7 O)", "Bader_charge_e": 0.62}], "H's_wavenumbers_cm⁻¹": [3398, 956, 809], "film's_change": {"furthest_move": "In by 1.27 Å", "move_over_0.5_Å": "1 In", "bonds_broken": "2 In–O", "bonds_made": "2 In–O"}, "atoms_within_3.5_Å_xyz": "H 0.00 0.00 0.00; O 0.61 0.76 -0.10; O -1.74 -0.66 0.26; Ga 2.37 0.39 -0.73; In 0.02 2.07 -1.79; In -2.45 1.24 0.94; O 0.11 0.57 2.87; O 1.46 0.46 -2.56; O 0.67 -2.86 0.52; O -1.41 0.49 -2.72; O 2.94 -1.11 0.16; In -2.65 -0.71 -1.60; O -1.48 2.80 -0.43; In 2.09 0.15 2.48; O 3.10 1.28 0.93", "formation_energy_eV": {"r²SCAN": -1.22, "HSE06": -1.12, "DD-PBE0": -0.79, "HISS": -0.8, "HSE06, relaxed": -1.09}}], "lowest_H⁻_at_charge_−1,_from_175_starts": [{"hydrogen_is": "H on metal", "hydrogen": [{"nearest_O_Å": 2.2, "its_metals": "In at 1.70 Å (4 O)", "Bader_charge_e": -0.28}], "H's_wavenumbers_cm⁻¹": [1862, 570, 476], "film's_change": {"furthest_move": "Ga by 0.60 Å", "move_over_0.5_Å": "1 Ga", "bonds_broken": "2 In–O and 1 Ga–O", "bonds_made": "1 In–O and 1 Ga–O"}, "atoms_within_3.5_Å_xyz": "H 0.00 0.00 0.00; In -1.23 -1.07 0.49; O 2.14 0.52 -0.03; O -0.87 -0.91 -2.42; O 0.45 2.33 -1.52; In 1.06 -1.73 -2.09; O 0.04 -2.88 -0.47; O -1.28 -0.79 2.62; O -3.01 0.20 0.33; Ga 2.19 1.69 -1.45; In -0.42 1.06 -2.99; O 1.64 0.21 -2.74; O 2.05 -2.11 1.46; O -1.48 3.00 0.18; Ga 0.39 3.38 0.05", "formation_energy_eV": {"r²SCAN": 0.8, "HSE06": 0.59, "DD-PBE0": 0.24, "HISS": 0.1, "HSE06, relaxed": 0.55}}, {"hydrogen_is": "H on metal", "hydrogen": [{"nearest_O_Å": 2.173, "its_metals": "In at 1.70 Å (4 O)", "Bader_charge_e": -0.28}], "H's_wavenumbers_cm⁻¹": [1871, 580, 466], "film's_change": {"furthest_move": "In by 0.43 Å", "bonds_broken": "3 In–O", "bonds_made": "1 In–O"}, "atoms_within_3.5_Å_xyz": "H 0.00 0.00 0.00; In -1.25 -1.04 0.48; O 2.11 0.54 0.04; O -0.94 -0.92 -2.37; O 0.38 2.32 -1.46; In 1.01 -1.73 -2.05; O -0.01 -2.89 -0.43; O -1.29 -0.73 2.62; Ga 2.12 1.69 -1.40; O -3.04 0.23 0.33; O 1.57 0.21 -2.68; In -0.50 1.06 -2.95; O 1.98 -2.10 1.51; Ga 0.34 3.38 0.09; O -1.55 3.05 0.21", "formation_energy_eV": {"r²SCAN": 0.84, "HSE06": 0.63, "DD-PBE0": 0.28, "HISS": 0.17, "HSE06, relaxed": 0.59}}], "level_(+1/−1)_with_H⁻_alone_at_−1,_from_the_conduction_edge_eV": {"r²SCAN": 1.08, "HSE06": 0.88, "DD-PBE0": 0.54, "HISS": 0.45, "HSE06, relaxed": 0.83}, "methods_agree_on_its_sign": true, "lowest_hydroxyls_beside_two_trapped_electrons_at_charge_−1,_from_367_starts": [{"hydrogen_is": "a hydroxyl", "hydrogen": [{"nearest_O_Å": 0.973, "next_O_Å": 2.17, "between_those_O_Å": 2.72, "nearest_O's_metals": "Ga at 2.05 Å (5 O), Ga at 2.25 Å (5 O), In at 2.27 Å (6 O)", "Bader_charge_e": 0.6}], "trapped_electrons": {"of_the_highest_filled_level": "In with 4 O has 19% (and gains 0.54 e), In with 4 O has 16% (and gains 0.49 e)", "closest_of_those_metals": "In–In at 2.73 Å, against 4.98 in the perfect film"}, "H's_wavenumbers_cm⁻¹": [3618, 967, 794], "film's_change": {"furthest_move": "In by 2.58 Å", "move_over_0.5_Å": "1 In", "bonds_broken": "7 In–O", "bonds_made": "3 In–O"}, "atoms_within_3.5_Å_xyz": "H 0.00 0.00 0.00; O -0.05 0.46 -0.86; O 1.30 0.95 1.45; O -1.93 1.04 1.02; In 1.86 1.64 -0.47; Ga -0.45 -0.94 -2.31; Ga -2.26 0.85 -0.82; O -0.63 -2.27 -1.06; In -0.32 2.21 1.87; O -1.12 -1.53 2.22; O 2.00 -2.23 0.81; O -2.15 -0.22 -2.37; In -1.93 -2.61 0.67; O 0.53 3.33 0.26; O 0.83 -0.17 -3.38", "formation_energy_eV": {"r²SCAN": 0.51, "HSE06": 0.22, "DD-PBE0": -0.11, "HISS": -0.11, "HSE06, relaxed": 0.17}, "notes": ["Here, in r²SCAN, the highest filled level lies over the conduction edge or within 0.3 eV of it, so in a larger cell the band may take its electrons.", "The film doesn't go back once this form is undone, but in r²SCAN stays 1.20 eV over where it began, which could hide a gain of its own."]}, {"hydrogen_is": "a hydroxyl", "hydrogen": [{"nearest_O_Å": 0.973, "next_O_Å": 2.36, "between_those_O_Å": 2.87, "nearest_O's_metals": "Ga at 2.15 Å (5 O), In at 2.25 Å (6 O), In at 2.35 Å (6 O)", "Bader_charge_e": 0.57}], "trapped_electrons": {"of_the_highest_filled_level": "In with 4 O has 18% (and gains 0.54 e), In with 4 O has 16% (and gains 0.47 e)", "closest_of_those_metals": "In–In at 2.89 Å, against 3.30 in the perfect film"}, "H's_wavenumbers_cm⁻¹": [3609, 802, 695], "film's_change": {"furthest_move": "O by 1.85 Å", "move_over_0.5_Å": "2 O and 1 In", "bonds_broken": "4 In–O", "bonds_made": "3 In–O and 1 Ga–O"}, "atoms_within_3.5_Å_xyz": "H 0.00 0.00 0.00; O -0.71 0.60 0.28; O 2.06 0.50 1.04; In 0.60 1.96 1.51; Ga -2.13 1.32 -1.17; In -1.99 -0.31 2.03; In -0.68 -1.75 -2.17; O -2.28 -0.34 -2.08; O 1.39 2.88 -0.33; O -0.58 0.97 3.03; In -1.17 -2.99 0.39; O 2.49 -0.04 -2.19; O -3.25 0.78 0.23; In 3.07 1.26 -0.56; O -1.00 2.56 -1.94", "formation_energy_eV": {"r²SCAN": 0.55, "HSE06": 0.47, "DD-PBE0": 0.16, "HISS": 0.34, "HSE06, relaxed": 0.43}, "notes": ["Here, in r²SCAN, the highest filled level lies over the conduction edge or within 0.3 eV of it, so in a larger cell the band may take its electrons.", "The film doesn't go back once this form is undone, but in r²SCAN stays 0.88 eV over where it began, which could hide a gain of its own."]}, {"hydrogen_is": "a hydroxyl", "hydrogen": [{"nearest_O_Å": 0.973, "next_O_Å": 2.06, "between_those_O_Å": 3.01, "nearest_O's_metals": "Ga at 2.10 Å (5 O), In at 2.12 Å (5 O)", "Bader_charge_e": 0.6}], "trapped_electrons": {"of_the_highest_filled_level": "In with 4 O has 25% (and gains 0.72 e), In with 5 O has 6% (and gains 0.16 e)", "closest_of_those_metals": "In–In at 2.96 Å, against 2.94 in the perfect film"}, "H's_wavenumbers_cm⁻¹": [3566, 964, 556], "film's_change": {"furthest_move": "O by 1.97 Å", "move_over_0.5_Å": "1 O", "bonds_broken": "2 In–O", "bonds_made": "1 Ga–O"}, "atoms_within_3.5_Å_xyz": "H 0.00 0.00 0.00; O -0.70 0.08 -0.67; O 1.44 0.39 1.42; O 2.06 -0.08 -1.76; In -1.23 -1.67 -1.74; In 2.56 1.20 -0.11; In 0.20 1.96 2.07; Ga -2.43 1.25 -0.85; O 0.88 2.81 0.15; Ga 0.48 2.79 -1.74; O -3.06 1.09 0.87; O 2.12 -2.61 -0.19; O -2.97 -0.42 -1.63; O -1.45 2.70 -1.57", "formation_energy_eV": {"r²SCAN": 0.55, "HSE06": 0.39, "DD-PBE0": 0.09, "HISS": 0.26, "HSE06, relaxed": 0.32}, "notes": ["Here, in r²SCAN and HSE06, the highest filled level lies over the conduction edge or within 0.3 eV of it, so in a larger cell the band may take its electrons.", "The film doesn't go back once this form is undone, but in r²SCAN stays 1.26 eV over where it began, which could hide a gain of its own."]}], "that_level_with_the_lower_of_H⁻_and_a_hydroxyl_beside_two_trapped_electrons_eV": {"r²SCAN": 0.93, "HSE06": 0.7, "DD-PBE0": 0.37, "HISS": 0.34, "HSE06, relaxed": 0.64}, "methods_agree_on_that_one's_sign": true, "note_on_it": "In r²SCAN it rests on a shallow trap, whose electrons the band may take in a larger cell.", "notes": ["The defect was undone at 59 minima of charge +1, and the film gained under 0.05 eV at each."], "run_times": ["rough r²SCAN relaxations of a search, in our DFT code, 41 runs (181 atoms): 266 to 795 s each on 8 vCPUs (AMD EPYC).", "rough r²SCAN relaxations of a search, in our DFT code, 44 runs (180 to 181 atoms): 8 to 61 s each on one H200.", "r²SCAN single points at the search's sites, with the search for lower states, in our DFT code, 5 runs (181 atoms): 43 to 111 s each on one H200.", "r²SCAN single points at the search's sites, with the search for lower states, in our DFT code (181 atoms): 10 s on one H100.", "r²SCAN relaxation and single point, in our DFT code, 10 runs (180 to 181 atoms): 13 to 23 s each on one H200.", "single points in HSE06, DD-PBE0, HISS, with the search for lower states, in our DFT code, 22 runs (180 to 181 atoms): 38 to 94 s each on one H200.", "HSE06 relaxation and single point, in our DFT code, 10 runs (180 to 181 atoms): 23 to 32 s each on one H200.", "single points in r²SCAN, HSE06, DD-PBE0, HISS, with the search for lower states, in our DFT code (180 atoms): 131 s on one H200.", "single points in HSE06, with the search for lower states, in our DFT code (180 atoms): 43 s on one H200.", "the whole cell's rough r²SCAN force constants, by finite differences, in our DFT code, 19 runs (181 atoms): 140 to 208 s each on one H200.", "r²SCAN saddle search and single point, in our DFT code, 12 runs (181 atoms): 14 to 22 s each on one H200.", "HSE06 saddle search and single point, in our DFT code, 12 runs (181 atoms): 29 to 52 s each on one H200.", "the molecule H₂ in each method, in our DFT code (2 atoms): 61 s on one H200.", "r²SCAN saddle search and single point, in our DFT code, 4 runs (181 atoms): 432 to 1,002 s each on 8 vCPUs (Intel Xeon).", "single points in HSE06, DD-PBE0, HISS, with the search for lower states, in our DFT code, 7 runs (181 atoms): 40 to 57 s each on one H100.", "HSE06 saddle search and single point, in our DFT code, 4 runs (181 atoms): 31 to 60 s each on one H100.", "the whole cell's rough r²SCAN force constants, by finite differences, in our DFT code, 4 runs (181 atoms): 141 to 182 s each on one H100.", "r²SCAN force constants by finite differences, in our DFT code, 9 runs (181 atoms): 12 to 20 s each on one H200.", "rough r²SCAN relaxations of a search, in our DFT code, 97 runs (180 to 181 atoms): 102 to 3,365 s each on 4 vCPUs (AMD EPYC, Intel Xeon).", "r²SCAN relaxation and single point, in our DFT code, 6 runs (180 to 181 atoms): 201 to 608 s each on 8 vCPUs (AMD EPYC, Intel Xeon).", "HSE06 relaxation and single point, in our DFT code, 3 runs (181 atoms): 25 to 28 s each on one H100.", "r²SCAN force constants by finite differences, in our DFT code, 3 runs (181 atoms): 438 to 1,260 s each on 8 vCPUs (AMD EPYC, Intel Xeon)."]}